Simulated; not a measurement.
{"formula": "C3H9IN6O", "space_group": "P-1", "property": "refractive index and optical absorption", "method": {"name": "r²SCAN+rVV10 by independent particles, moved to HSE06's gap, without excitons, local fields, phonons or spin–orbit coupling", "program": "dft", "known_error": "In our tests on three crystals of molecules or rare-gas atoms the refractive index was 6 to 9% too high, partly because their relaxed cells are denser than the measured ones."}, "notes": ["Local fields, which are strong in a molecule or a molecular ion, would lower the index most along its bonds, and can halve the birefringence, though they hardly changed a carbonate's. If p, d or f levels of I form a band edge, spin–orbit coupling mixes them, which can brighten a weak or forbidden transition, though not one that parity forbids, and can shrink the spread between polarisations.", "The onsets rest on HSE06's gap, which is too narrow in such crystals, and leave out excitons, which lower a real edge and so take back much of that error, or reverse it. In our two tests, that gap lay 0.3 and 0.4 eV above the measured edge of absorption.", "Coordinates of k are in the reciprocal axes of the conventional cell.", "The remaining notes are on the crystal's structure and ground state.", "In a crystal of molecules, the gap in r²SCAN+rVV10 was typically 35 to 45% narrower than by G₀W₀ in our tests.", "With spin–orbit coupling a gap in r²SCAN+rVV10 is usually too narrow, so it needn't be nearer the real one than the gap without."], "caution": "Some of these results are doubtful; see the notes after them.", "values": {"refractive_index_at_long_wavelengths": 1.77, "electronic_permittivity": 3.14, "refractive_index_at_589_nm": 1.81, "refractive_index_at_589_nm_by_polarisation": {"at 61° from a": 1.59, "at 26° from b": 1.9, "at 35° from c": 1.93}, "birefringence_at_long_wavelengths": 0.309, "birefringence_at_589_nm": 0.339, "abbe_number": 27, "onset_of_direct_absorption_at_1_per_μm_eV": 4.68, "onset_above_band_gap_eV": 0.03, "onset_of_direct_absorption_at_10_per_μm_eV": 4.76, "direct_absorption_at_589_nm_per_μm": 0, "efficiency_of_an_ideal_solar_cell_0.5_μm_thick_by_direct_absorption_percent": 0.0}, "structure": {"cell": {"a": 6.355, "b": 6.655, "c": 11.077, "alpha": 106.44, "beta": 95.16, "gamma": 108.7}, "sites": [["C", "2i", 0.0403, 0.3305, 0.1328], ["C", "2i", 0.2021, 0.1038, 0.2057], ["C", "2i", 0.2941, 0.2072, 0.0331], ["H", "2i", 0.0266, 0.7628, 0.707], ["H", "2i", 0.1174, 0.4752, 0.917], ["H", "2i", 0.1362, 0.0158, 0.3641], ["H", "2i", 0.1832, 0.5451, 0.7801], ["H", "2i", 0.2228, 0.595, 0.5574], ["H", "2i", 0.2725, 0.8487, 0.5768], ["H", "2i", 0.3246, 0.9151, 0.2873], ["H", "2i", 0.3896, 0.2705, 0.8729], ["H", "2i", 0.5105, 0.1026, 0.9272], ["O", "2i", 0.1661, 0.7156, 0.5873], ["N", "2i", 0.0609, 0.2215, 0.2178], ["N", "2i", 0.0996, 0.5586, 0.8539], ["N", "2i", 0.1544, 0.3239, 0.0381], ["N", "2i", 0.2114, -0.0065, 0.2873], ["N", "2i", 0.3218, 0.0944, 0.1137], ["N", "2i", 0.414, 0.2014, 0.9411], ["I", "2i", 0.3995, 0.2897, 0.6314]], "relaxed_in": "r²SCAN+rVV10", "starting_structure": "a measured one from the Crystallography Open Database"}, "ground_state": {"method": "r²SCAN+rVV10", "program": "dft", "energy_above_hull_meV_per_atom": 26, "magnetic_order": "none"}, "notes_on_the_results": {"notes": ["Every transition is moved up by 0.73 eV, which makes the least direct gap 4.68 eV, as in HSE06. The band gap in HSE06 is 4.65 eV, and without phonons nothing is absorbed between the two.", "The transition across r²SCAN+rVV10's least direct gap, at a point near k = (0.05, −0.42, 0.25), is weak: its Kane energy 2|p|²/m is 0.33 eV, as a mean over polarisations. The first transition at that point whose mean Kane energy is 1 eV or more lies 0.78 eV higher. But absorption is strong just above that gap, so the transition across the least direct gap doesn't describe the edge.", "Some polarisation reaches 1 per μm at 4.68 eV, and at 4.89 eV all of them do, a spread of 0.21 eV. The first polarisation lies at 20° from c and the last at 39° from b, 80° apart.", "Up to 12 eV, the mean ε₂, smoothed by 0.1 eV, has peaks of 5.0 at 6.1 eV and 3.9 at 7.9 eV.", "Spin–orbit coupling, which is left out, narrows the least direct gap by 0.21 eV, and may move the onsets by as much.", "The remaining notes are on the crystal's structure and ground state.", "Its volume ends 5% smaller than in the measured structure from which it began. The calculation leaves out thermal and zero-point expansion."]}, "run_times": {"this_property": ["HSE06 single point with band energies (40 atoms, 18 k-points, bands at 8 k-points): 55 s on 16 vCPUs (Intel Xeon).", "r²SCAN+rVV10 single point with independent-particle optics (40 atoms, 48 k-points, 24-point k-mesh for the optics, 174 bands, k·p interpolation between the k-points): 21 s on 16 vCPUs (AMD EPYC).", "r²SCAN+rVV10 single point with independent-particle optics (40 atoms, 48 k-points, 1 k-point for the optics, 62 empty bands): 28 s on 16 vCPUs (Intel Xeon).", "Together these used 28 vCPU-minutes."]}}